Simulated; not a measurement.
{"formula": "Nd2As4O9", "space_group": "P-1", "property": "electronic permittivity and Born charges", "method": {"name": "HSE06 perturbation theory, with the ions held, on the structure from r²SCAN", "program": "our DFT code", "known_error": "In our tests of HSE06 on 19 crystals without moments, the electronic permittivity was typically 2% from the measured one, and at worst 35% too low, but no tested crystal had 4f in the core."}, "notes": ["The indices and the reflectance, at normal incidence, hold well below the gap and above the vibrations, and the polarisability is by Clausius and Mossotti's relation. A single permittivity is a mean over directions, and the single index and the reflectance follow from the mean electronic permittivity. The principal indices are listed lowest first, and the birefringence is their spread.", "Tensors have x along a and y in the plane of a and b, and a Born tensor is that of the atom at its site's listed position, with a row for each direction of the field. An element's sites are numbered in the structure's order.", "The structure's stability wasn't tested in HSE06.", "The remaining notes are on the crystal's structure and ground state.", "Nd is calculated as trivalent, with its 4f electrons held in the core, so their moment and levels are left out. Its PAW file is pslibrary's, regenerated with an added f projector that was set by agreement with VASP.", "The gap in r²SCAN is usually too narrow, but the 4f levels that are left out, above all Pr's and Tb's, can really lie inside a wide gap, and make the real one narrower still."], "caution": "Some of these results are doubtful; see the notes after them.", "structure": {"cell": {"a": 6.911, "b": 7.686, "c": 9.709, "alpha": 96.06, "beta": 104.14, "gamma": 104.46}, "sites": [["Nd", "2i", 0.2198, 0.0321, 0.4054], ["Nd", "2i", 0.2485, 0.5574, 0.3809], ["As", "2i", 0.1774, 0.2767, 0.0644], ["As", "2i", 0.2515, 0.4208, 0.7123], ["As", "2i", 0.3077, 0.8482, 0.7049], ["As", "2i", 0.3179, 0.7394, 0.0827], ["O", "2i", 0.0034, 0.2761, 0.6709], ["O", "2i", 0.1013, 0.8157, 0.9932], ["O", "2i", 0.1281, 0.9554, 0.6274], ["O", "2i", 0.1388, 0.6032, 0.6423], ["O", "2i", 0.1794, 0.516, 0.1152], ["O", "2i", 0.2219, 0.2512, 0.2438], ["O", "2i", 0.3436, 0.3691, 0.5616], ["O", "2i", 0.3621, 0.8358, 0.2602], ["O", "2i", 0.409, 0.8336, 0.5532]], "relaxed_in": "r²SCAN", "starting_structure": "a calculated one from the Materials Project"}, "values": {"electronic_permittivity": 3.59, "refractive_index": 1.89, "principal_refractive_indices": [1.855, 1.906, 1.923], "birefringence": 0.068, "reflectance_below_the_gap": 0.096, "electronic_polarisability_Å3_per_formula_unit": 26.4, "electronic_permittivity_tensor": [[3.57, 0, 0.1], [0, 3.67, -0.05], [0.1, -0.05, 3.53]], "born_charges_e": [{"site": "Nd1", "mean": 4.29, "tensor": [[4.41, 0.13, 0.23], [-0.02, 4.87, -0.23], [-0.22, -0.2, 3.6]]}, {"site": "Nd2", "mean": 3.78, "tensor": [[3.89, -0.17, 0.1], [0, 3.37, -0.01], [-0.1, 0, 4.09]]}, {"site": "As1", "mean": 2.7, "tensor": [[2.41, 0.17, 0.54], [-0.2, 2.71, -0.04], [0.75, 0.32, 2.99]]}, {"site": "As2", "mean": 2.44, "tensor": [[2.76, 0.2, -0.29], [-0.11, 2.46, -0.23], [-0.27, -0.17, 2.09]]}, {"site": "As3", "mean": 2.75, "tensor": [[2.57, -0.02, -0.1], [0.23, 3.51, 0.07], [-0.11, 0.03, 2.17]]}, {"site": "As4", "mean": 2.72, "tensor": [[2.24, -0.28, 0.59], [0.14, 2.72, 0.1], [0.59, -0.33, 3.2]]}, {"site": "O1", "mean": -2.02, "tensor": [[-2.59, -0.61, -0.69], [-0.84, -2.36, -0.45], [-0.13, -0.06, -1.1]]}, {"site": "O2", "mean": -2.03, "tensor": [[-3.28, 0.08, -0.8], [0.04, -1.12, 0.06], [-2.06, 0.11, -1.7]]}, {"site": "O3", "mean": -2.03, "tensor": [[-2.71, 0.65, -0.72], [0.82, -1.8, 0.82], [-0.11, 0.4, -1.59]]}, {"site": "O4", "mean": -2.08, "tensor": [[-1.63, -0.09, -0.42], [-0.06, -3.36, -0.14], [-0.13, 0.08, -1.27]]}, {"site": "O5", "mean": -1.96, "tensor": [[-0.9, -0.02, 0.15], [-0.06, -3.47, -0.1], [0.18, -0.06, -1.51]]}, {"site": "O6", "mean": -2.11, "tensor": [[-1.15, 0.23, -0.19], [0.11, -2.07, 0.98], [0.31, 0.5, -3.1]]}, {"site": "O7", "mean": -2.1, "tensor": [[-2.23, 0.1, 0.82], [0.24, -1.54, -0.01], [0.34, 0.04, -2.51]]}, {"site": "O8", "mean": -2.13, "tensor": [[-1.43, -0.17, 0.22], [-0.04, -2.06, -0.68], [0.76, -0.43, -2.89]]}, {"site": "O9", "mean": -2.23, "tensor": [[-2.36, -0.2, 0.55], [-0.26, -1.86, -0.12], [0.19, -0.23, -2.47]]}]}, "ground_state": {"method": "r²SCAN", "program": "our DFT code", "energy_above_hull_meV_per_atom": 1, "magnetic_order_without_4f_moments": "none"}, "notes_on_the_results": {"notes": ["The field's k-mesh was a little too coarse. So HSE06's response is corrected by two thirds of the change that r²SCAN shows from that mesh to a converged one, since HSE06's electronic permittivity changed by about that share in our tests. Uncorrected, the mean electronic permittivity is 3.56."]}, "run_times": {"this_property": ["Our DFT code, HSE06 single point (30 atoms, 8 k-points): 3.7 min on 16 vCPUs (Intel Xeon).", "Our DFT code, HSE06 DFPT permittivity and Born charges with their ground state (30 atoms, 8 k-points): 45 min on 16 vCPUs (Intel Xeon).", "Our DFT code, r²SCAN DFPT permittivity and Born charges with their ground state, 2 runs (30 atoms): 2.4 min (8 k-points) and 9.1 min (24 k-points, 192-point k-mesh for the field's response in a reduced basis) on 16 vCPUs.", "Together these used 16 vCPU-hours."]}}